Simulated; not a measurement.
{"material": "amorphous SiO₂/largely crystalline HfO₂ with an oxide layer of 75% Sm and 25% P", "family": "dipole layers between amorphous silica and largely crystalline hafnia", "design": {"dopant": "Sm", "codopant": "P", "share": 25}, "added_cations_1e14_per_cm2": {"P": 1.81, "Sm": 5.44}, "method": "Learned potentials made this structure. NEP89 quenched the two films, and PET-MAD relaxed them, and then, with every mass set to 25 u, melted the middle of the stack at 5000 K, held it at 3200 K for 4.5 ps, cooled it to 1400 K in 9 ps and then to 100 K, and relaxed it. r²SCAN in our DFT code at 500 eV (PAW, Γ point, dipole correction) then relaxed it for up to 12 steps, towards 0.12 eV/Å. Atoms tagged 0 stayed where the potentials put them, and those tagged 2 moved as one body. The undoped stacks' and crystalline oxides' values were calculated beforehand in our DFT code, with the same PAW files. A threshold shift is the vacuum step of a blank, which is the same stack with a layer of HfO₂, less this stack's. The learned potential is poor for open 4f shells, so it melted Y in place of Sm, and only the DFT relaxation tells the two apart. There Sm is trivalent, with its 4f electrons held in the core, so their levels are left out of the gap. In trials with P alone, no chain of bonds joined the silica to the hafnia in 3 of 16 cells. The shift of such a cell is that of two separate faces with the oxide between them, and not of a bonded gate stack.", "check_against_measurements": "This method missed its check: for six elements, differences between mean shifts were 0.32 V off, where 0.25 was allowed and predicting no change gives 0.44. That supports a large change's direction, and not its size. The other quantities are unchecked. No measured shift was compared for P. No measured shift was compared for Sm.", "limits": "There is no silicon channel, gate metal or fixed charge, and the layer was put at the interface by hand. The potentials have no explicit long-range electrostatics. PET-MAD's energies favour large dipoles more than r²SCAN's do, so it probably exaggerates differences between layers. The slab's free faces can set its gap. The melt's height is fixed by an assumed volume for each oxide, which the added thickness mostly repeats.", "note": "This is one small glass. Its step scatters from glass to glass by 0.6 to 1.2 V, depending on the layer, so only the mean of many is a prediction. A state's shares are as our DFT code divides it among the atoms, and another division would give other shares.", "caution": "Some of these results are doubtful; see the notes after them.", "zero_of_the_shifts": "The blank only adds HfO₂ to HfO₂, which should shift nothing, yet its vacuum step lies 0.26 ± 0.05 V from that of the stack with no layer, for an unknown cause. So the zero of these shifts is unsure by about that much, and those from the blank were mostly more negative than the measured ones.", "threshold_shift_of_all_cells_V": {"mean": -0.531, "standard_error": 0.08, "cells": 126, "mean_from_the_stack_with_no_layer": -0.278}, "r2SCAN": {"vacuum_step_hafnia_less_silica_eV": -1.099, "slab_gap_eV": 4.128, "highest_filled_state_shares": {"O": 0.96, "Si": 0.03, "Hf": 0.01, "Sm": 0.01, "P": 0.0}, "lowest_empty_state_shares": {"O": 0.4, "Si": 0.0, "Hf": 0.6, "Sm": 0.0, "P": 0.0}, "threshold_shift_V": -0.29, "largest_force_left_eV_per_angstrom": 0.078, "dopants": {"P": {"effective_coordination_number": 3.9, "oxygen_bond_angstrom": 1.537, "share_of_its_oxygens_on_Si": 0.0, "share_of_its_oxygens_on_Hf": 0.75}, "Sm": {"effective_coordination_number": 5.14, "oxygen_bond_angstrom": 2.292, "share_of_its_oxygens_on_Si": 0.46, "share_of_its_oxygens_on_Hf": 0.54}}, "Si_O_Si_bridges": 41, "oxygens_on_one_Si": 13, "O_O_bonds": 0}, "structure_from_the_learned_potentials": {"cell_angstrom": [10.5, 10.5, 30.0], "elements": "O O O Si O O Si Si O O O O O O Si O O Si Si O O O Si O O Si Si Si Si O O O Si Si O O O O O O O O O Si O Si O O O O O O Si Si Si O Si O Si O Si O O Si O Si Si O O O O O O O Hf O O O Hf O O O Hf O O O O Hf Hf Hf O Hf Hf Hf O Hf Hf O Hf O Hf Hf O O O Hf Hf O O O O O Hf O O O Hf O O O Hf Hf O Hf O Hf Hf O O O O O O O O O Hf O O O O O O O O O O O Sm O O P Sm Sm O P O O O O O O Sm Sm Sm O", "tags": "0010101110110011100001100000111101010111100011001100110001111111000011002121222112111212221121211121112122122111121222122221211111122211222212121111111111111111111111", "positions_angstrom": [[1.993, 1.491, 9.06], [4.124, 2.274, 7.663], [1.364, 10.297, 11.939], [9.264, 4.665, 6.138], [8.518, 9.137, 10.436], [5.684, 2.677, 5.631], [4.641, 9.632, 9.692], [5.12, 4.005, 10.49], [5.375, 0.844, 13.23], [8.797, 4.752, 7.693], [7.15, 7.648, 12.373], [0.641, 5.665, 9.749], [2.145, 7.383, 8.123], [10.11, 0.345, 8.815], [4.722, 1.4, 11.839], [8.593, 6.14, 10.355], [5.503, 2.79, 11.471], [0.971, 0.713, 8.052], [4.201, 2.12, 6.057], [4.209, 0.537, 5.695], [8.827, 8.846, 6.148], [9.646, 8.394, 12.765], [8.66, 10.407, 9.424], [0.707, 1.694, 6.769], [6.186, 9.282, 6.128], [2.077, 8.446, 6.89], [9.853, 7.606, 6.458], [4.667, 9.713, 6.516], [1.504, 1.4, 12.182], [3.33, 6.557, 16.129], [6.77, 6.574, 18.793], [6.513, 4.349, 9.44], [0.854, 7.152, 9.087], [9.272, 2.291, 11.115], [7.365, 2.613, 7.762], [5.001, 5.418, 11.168], [4.688, 10.034, 8.104], [5.641, 8.418, 9.827], [3.171, 9.252, 10.269], [0.821, 8.256, 10.258], [2.178, 7.838, 12.425], [10.065, 7.369, 8.084], [2.804, 2.816, 5.484], [7.881, 3.848, 8.68], [5.061, 0.432, 10.584], [6.59, 10.425, 13.818], [1.689, 9.894, 7.495], [1.978, 3.761, 7.761], [10.301, 5.027, 12.162], [7.957, 6.957, 14.757], [3.549, 8.567, 6.215], [7.71, 10.076, 8.151], [4.935, 6.513, 16.094], [9.827, 5.21, 10.616], [2.926, 2.761, 8.63], [8.186, 3.61, 5.465], [1.425, 3.113, 6.376], [5.61, 5.241, 16.924], [8.332, 8.875, 12.047], [8.33, 1.248, 10.3], [6.642, 7.47, 14.003], [0.377, 2.033, 11.1], [3.114, 1.694, 11.962], [1.947, 8.924, 11.274], [9.304, 6.249, 5.722], [7.235, 2.443, 6.14], [7.643, 9.903, 6.541], [7.726, 0.898, 5.849], [9.101, 3.655, 9.975], [3.725, 3.583, 9.755], [0.268, 4.088, 5.805], [0.856, 7.983, 5.906], [8.26, 4.886, 24.482], [1.667, 8.263, 20.503], [1.716, 3.133, 24.106], [9.432, 1.704, 16.659], [8.258, 1.387, 24.478], [0.244, 10.134, 22.721], [9.631, 8.383, 23.007], [6.736, 1.116, 20.39], [6.891, 8.477, 20.365], [0.242, 3.135, 22.719], [5.409, 5.007, 19.019], [0.539, 4.094, 17.513], [5.978, 3.096, 19.261], [2.967, 10.141, 22.523], [4.276, 10.031, 18.867], [1.717, 10.134, 24.108], [1.717, 6.633, 24.102], [6.967, 6.634, 24.11], [1.649, 5.107, 20.669], [2.81, 3.298, 20.471], [4.383, 8.386, 23.005], [1.767, 5.386, 16.554], [3.011, 8.386, 24.474], [8.143, 10.155, 20.419], [8.04, 6.618, 20.409], [0.981, 2.906, 19.946], [6.963, 3.133, 24.107], [8.809, 3.194, 18.652], [7.724, 3.04, 20.492], [0.186, 4.853, 19.3], [0.568, 1.385, 24.534], [9.007, 8.481, 16.914], [3.011, 4.883, 24.473], [9.63, 1.384, 23.007], [8.172, 10.262, 16.86], [5.82, 8.388, 24.535], [5.493, 3.133, 22.717], [9.39, 8.382, 20.803], [9.241, 10.349, 18.714], [3.444, 3.721, 18.499], [5.477, 8.314, 18.88], [2.969, 6.636, 22.519], [8.361, 3.976, 16.261], [5.495, 6.636, 22.72], [4.378, 1.383, 23.007], [0.57, 4.887, 24.532], [5.698, 7.791, 16.829], [8.218, 10.134, 22.524], [6.966, 10.134, 24.107], [9.629, 4.884, 23.007], [8.261, 8.384, 24.48], [5.553, 1.178, 18.659], [0.57, 8.381, 24.533], [2.822, 6.696, 20.365], [2.897, 9.981, 20.357], [6.849, 4.93, 20.602], [3.748, 1.445, 20.653], [1.393, 10.282, 19.121], [6.021, 8.955, 14.214], [8.217, 6.634, 22.524], [0.245, 6.634, 22.713], [5.818, 4.884, 24.532], [9.319, 6.396, 18.818], [6.672, 9.986, 18.155], [4.382, 4.884, 23.003], [5.817, 1.384, 24.533], [2.964, 3.13, 22.52], [3.009, 1.386, 24.482], [9.322, 4.794, 20.88], [8.215, 3.138, 22.523], [1.405, 6.444, 18.406], [5.497, 10.135, 22.714], [4.202, 8.366, 20.848], [7.171, 1.855, 17.365], [2.942, 3.763, 16.08], [4.178, 6.7, 18.884], [0.283, 1.522, 18.544], [4.171, 4.876, 20.815], [2.125, 1.788, 17.433], [3.234, 2.77, 17.202], [7.934, 6.483, 16.841], [10.083, 3.516, 14.042], [8.764, 2.746, 12.541], [8.389, 2.769, 17.17], [4.543, 2.003, 17.075], [7.391, 0.38, 15.135], [5.437, 6.492, 14.509], [9.228, 1.442, 20.897], [7.677, 10.228, 12.621], [1.027, 2.076, 13.567], [0.128, 8.41, 18.893], [0.489, 6.893, 13.232], [6.524, 6.684, 10.451], [0.586, 5.506, 14.967]]}, "structure_after_r2SCAN": {"cell_angstrom": [10.5, 10.5, 30.0], "elements": "O O O Si O O Si Si O O O O O O Si O O Si Si O O O Si O O Si Si Si Si O O O Si Si O O O O O O O O O Si O Si O O O O O O Si Si Si O Si O Si O Si O O Si O Si Si O O O O O O O Hf O O O Hf O O O Hf O O O O Hf Hf Hf O Hf Hf Hf O Hf Hf O Hf O Hf Hf O O O Hf Hf O O O O O Hf O O O Hf O O O Hf Hf O Hf O Hf Hf O O O O O O O O O Hf O O O O O O O O O O O Sm O O P Sm Sm O P O O O O O O Sm Sm Sm O", "tags": "0010101110110011100001100000111101010111100011001100110001111111000011002121222112111212221121211121112122122111121222122221211111122211222212121111111111111111111111", "positions_angstrom": [[1.993, 1.491, 9.06], [4.124, 2.274, 7.663], [1.398, 10.373, 11.824], [9.264, 4.665, 6.138], [8.604, 9.154, 10.372], [5.684, 2.677, 5.631], [4.628, 9.849, 9.724], [5.087, 4.153, 10.433], [5.224, 0.929, 13.115], [8.797, 4.752, 7.693], [7.191, 7.709, 12.194], [0.649, 5.645, 9.7], [2.145, 7.383, 8.123], [10.11, 0.345, 8.815], [4.577, 1.641, 11.804], [8.632, 6.17, 10.32], [5.396, 3.034, 11.55], [0.971, 0.713, 8.052], [4.201, 2.12, 6.057], [4.209, 0.537, 5.695], [8.827, 8.846, 6.148], [9.602, 8.71, 12.794], [8.659, 10.442, 9.4], [0.707, 1.694, 6.769], [6.186, 9.282, 6.128], [2.077, 8.446, 6.89], [9.853, 7.606, 6.458], [4.667, 9.713, 6.516], [1.425, 1.451, 12.179], [3.333, 6.687, 15.879], [6.772, 6.709, 18.573], [6.505, 4.358, 9.398], [0.854, 7.152, 9.087], [9.201, 2.32, 11.099], [7.365, 2.613, 7.762], [4.954, 5.642, 10.928], [4.688, 10.034, 8.104], [5.799, 8.858, 10.064], [3.202, 9.264, 10.228], [0.853, 8.214, 10.298], [2.225, 7.96, 12.457], [10.065, 7.369, 8.084], [2.804, 2.816, 5.484], [7.881, 3.848, 8.68], [4.804, 0.798, 10.438], [6.448, 10.487, 13.619], [1.689, 9.894, 7.495], [1.978, 3.761, 7.761], [10.282, 5.016, 12.114], [7.967, 7.096, 14.502], [3.549, 8.567, 6.215], [7.71, 10.076, 8.151], [4.936, 6.607, 15.858], [9.834, 5.202, 10.574], [2.926, 2.761, 8.63], [8.186, 3.61, 5.465], [1.425, 3.113, 6.376], [5.597, 5.345, 16.706], [8.298, 8.995, 11.969], [8.288, 1.288, 10.238], [6.613, 7.544, 13.776], [0.303, 2.082, 11.101], [2.984, 1.93, 11.987], [1.992, 8.976, 11.253], [9.304, 6.249, 5.722], [7.235, 2.443, 6.14], [7.643, 9.903, 6.541], [7.726, 0.898, 5.849], [9.084, 3.668, 9.953], [3.713, 3.643, 9.716], [0.268, 4.088, 5.805], [0.856, 7.983, 5.906], [8.256, 5.03, 24.225], [1.707, 8.408, 20.255], [1.712, 3.277, 23.849], [9.418, 1.907, 16.266], [8.254, 1.531, 24.221], [0.241, 10.278, 22.464], [9.627, 8.528, 22.751], [6.756, 1.241, 20.107], [6.926, 8.627, 20.094], [0.239, 3.28, 22.462], [5.422, 5.14, 18.792], [0.609, 4.131, 17.316], [6.016, 3.23, 18.994], [2.964, 10.285, 22.266], [4.312, 10.173, 18.609], [1.713, 10.278, 23.852], [1.713, 6.777, 23.845], [6.964, 6.778, 23.853], [1.67, 5.227, 20.454], [2.844, 3.425, 20.219], [4.379, 8.53, 22.748], [1.825, 5.48, 16.377], [3.007, 8.53, 24.218], [8.185, 10.304, 20.155], [8.054, 6.764, 20.16], [1.018, 3.024, 19.735], [6.96, 3.278, 23.85], [8.817, 3.327, 18.365], [7.739, 3.175, 20.237], [0.22, 4.965, 19.09], [0.564, 1.529, 24.278], [9.043, 8.606, 16.641], [3.007, 5.028, 24.216], [9.627, 1.528, 22.75], [8.185, 10.357, 16.59], [5.816, 8.532, 24.278], [5.489, 3.277, 22.46], [9.407, 8.537, 20.546], [9.256, 10.523, 18.416], [3.469, 3.848, 18.215], [5.502, 8.446, 18.62], [2.965, 6.78, 22.262], [8.282, 4.103, 16.012], [5.491, 6.78, 22.463], [4.374, 1.528, 22.75], [0.566, 5.031, 24.275], [5.707, 7.888, 16.572], [8.215, 10.279, 22.267], [6.962, 10.278, 23.85], [9.625, 5.029, 22.75], [8.257, 8.528, 24.223], [5.584, 1.302, 18.391], [0.566, 8.526, 24.276], [2.834, 6.828, 20.113], [2.939, 10.119, 20.104], [6.871, 5.064, 20.363], [3.788, 1.586, 20.42], [1.474, 10.44, 18.856], [5.902, 8.996, 13.956], [8.213, 6.778, 22.267], [0.241, 6.778, 22.456], [5.815, 5.028, 24.275], [9.351, 6.499, 18.593], [6.693, 10.093, 17.881], [4.378, 5.028, 22.746], [5.813, 1.528, 24.276], [2.96, 3.274, 22.263], [3.006, 1.53, 24.226], [9.336, 4.907, 20.628], [8.211, 3.282, 22.266], [1.46, 6.509, 18.195], [5.493, 10.279, 22.457], [4.232, 8.5, 20.586], [7.208, 1.936, 17.123], [3.006, 3.898, 15.776], [4.191, 6.834, 18.633], [0.371, 1.708, 18.165], [4.186, 5.011, 20.558], [2.29, 1.865, 17.079], [3.344, 2.913, 16.889], [7.967, 6.515, 16.589], [9.972, 3.522, 14.077], [8.637, 2.768, 12.497], [8.371, 2.889, 16.908], [4.684, 2.209, 16.772], [7.274, 0.423, 14.924], [5.461, 6.515, 14.287], [9.233, 1.586, 20.643], [7.508, 10.33, 12.401], [0.899, 1.972, 13.601], [0.156, 8.551, 18.574], [0.397, 7.03, 13.142], [6.55, 6.88, 10.158], [0.495, 5.661, 14.95]]}, "notes_on_the_results": {"known_limit": "Where our DFT code holds a lanthanide's 4f shell in the core, it uses pslibrary's PAW files with an added f projector. That projector was set by agreement with VASP, so a repeat in VASP isn't wholly independent. "}, "run_times": ["melt and quench of 2 cells with the learned potential PET-MAD, 64 runs (166 atoms): 2,978 to 6,451 s each on 4 vCPUs (AMD EPYC, Intel Xeon).", "r²SCAN relaxation in our DFT code, 128 runs (166 atoms): 169 to 1,270 s each on 16 vCPUs (AMD EPYC, Intel Xeon).", "HSE06 single point in our DFT code, 3 runs (166 atoms): 434 to 578 s each on 16 vCPUs (AMD EPYC)."]}